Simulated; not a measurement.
{"reaction": "AsBr3 + H2O → AsBr2(OH) + HBr", "what": "Exchange of Br in arsenic tribromide with H2O, in the gas", "ligands": {"OH": "hydroxo"}, "about": "Each species is calculated as one uncharged molecule in vacuum, in its lowest form found, whatever its form in a real solid, liquid or vapour. Molecules are chosen to fill series, and some have never been made.", "series": ["Exchange of Br in MBr3 with H2O, in the gas", "Exchange of X in AsX3 with H2O, in the gas"], "method": {"program": "The DFT code, in Gaussian basis sets, with all electrons and scalar relativity (X2C).", "structures": "Shapes, conformers and spins were searched with the learned potential OrbMol-v2. The lowest few of each spin were then relaxed in PBE0-D3(BJ), which also gave the harmonic vibrations. That used x2c-TZVPPall on C and H, and the energies' basis on other atoms.", "energies": "Single points on those structures, each with a search for lower electronic states, in x2c-TZVPPall (quadruple zeta from K on) with added diffuse functions, and with no counterpoise correction. Open shells are unrestricted, and so is a singlet where that lowers it. Each species has the spin that is lowest in ωB97M-V, which is the main method. ωB97M(2) is a double hybrid.", "CCSD(T)": "On restricted Hartree–Fock orbitals, in x2c-TZVPPall, plus MP2's change on going to x2c-QZVPPall with added diffuse functions. Hf to Hg instead have cc-pwCVTZ-PP and cc-pwCVQZ-PP, with core potentials. The valence is correlated, with any shells just under it, and the rest is frozen. It isn't extrapolated to a complete basis.", "thermal_terms": "An ideal gas at 1 bar, of rigid rotors with PBE0-D3(BJ)'s unscaled harmonic vibrations. The entropy of modes under about 100 cm⁻¹ is damped by Grimme's formula. Only one conformer counts, so entropies and free energies of floppy molecules are rough. All the methods share these terms, and the spin–orbit shift.", "charges_and_bond_orders": "Intrinsic charges and spin populations come from the DFT code's own form of intrinsic atomic orbitals, and bond orders are Wiberg–Mayer indices in similar orbitals.", "spin_orbit_coupling": "Only degenerate radicals' first-order lowering is counted, from their PBE0 orbitals, or for a free atom from the DFT code's built-in PBE atom."}, "check_against_measurements": "This reaction counts as unchecked, as the check had too few cases like it. On 30 measured exchange enthalpies (nearly all the mean, per ligand, of replacing all of a centre's halides, methyls or hydrides with HF or water), ωB97M-V is off by a mean of 5 kJ/mol (11%), and passes the marks that were set beforehand.", "check_of_the_search": "Of 139 random reactions that were searched again, with 2.5 times the effort and other random starts, 0 of 263 species and 2 of 32 saddles came out over 4 kJ/mol lower. The largest fall in a barrier was 41 kJ/mol (13%). The reaction enthalpies moved by a mean of 0.1 kJ/mol (0.04%). That leaves out 1 whose repeat hadn't ended.", "products_less_reactants": {"enthalpy_at_298_K_kJ_per_mol": {"ωB97M-V": 26.1, "PBE0-D3(BJ)": 37.0, "r²SCAN-D4": 30.6, "ωB97M(2)": 27.2, "CCSD(T)": 30.5}, "agreement": "The 5 values agree on its sign. They span 11 kJ/mol, or 42% of ωB97M-V's.", "its_parts_kJ_per_mol": {"ωB97M-V electronic energy": 34.6, "spin–orbit shift": 0.0, "PBE0-D3(BJ) zero-point energy": -7.0, "heating to 298 K": -1.5}, "PBE0-D3(BJ)_entropy_at_298_K_J_per_mol_K": 6, "ωB97M-V_Gibbs_energy_at_1_bar_kJ_per_mol": {"298 K": 24, "500 K": 22, "700 K": 20}, "D3(BJ)_dispersion's_part_of_PBE0's_value_kJ_per_mol": 2.8}, "barrier": {"path": "One step, in the reactant's spin, in which one molecule of the co-reactant binds to the centre, and passes a hydrogen to the leaving ligand's donor atom. No other mechanism was searched, and one may be faster. Any complex of the two reactants isn't calculated here. Where a Lewis acid meets a base such as NH3 or H2O, the barrier from their complex can be higher by 100 kJ/mol or more.", "search": "It's the lowest found in 16 tries with the learned potential OrbMol-v2, refined in PBE0-D3(BJ). It was followed downhill to both sides in PBE0-D3(BJ) too.", "check_against_measurements": "This kind of step is unchecked, as the check had no such case. A check on 9 measured activation energies (of β-hydride elimination from alkyls of B, Al and Ga, and of the decay of SiH4, Si2H6 and GeH4) missed its marks, as only 5 gave a saddle in PBE0. With ωB97M-V added for such saddles, 9 of the same cases give one, and ωB97M-V is off by a mean of 10 kJ/mol (6.3%), and most on Si2H6, whose saddle lies under its products. Its changes between like molecules are 83% off, and too few are clear for a verdict.", "from_the_separate_reactants_to_the_saddle_without_tunnelling": {"enthalpy_at_298_K_kJ_per_mol": {"ωB97M-V": 60.6, "PBE0-D3(BJ)": 55.1, "r²SCAN-D4": 46.9, "ωB97M(2)": 62.9, "CCSD(T)": 67.2}, "agreement": "The 5 values agree on its sign. They span 20 kJ/mol, or 33% of ωB97M-V's.", "its_parts_kJ_per_mol": {"ωB97M-V electronic energy": 70.1, "spin–orbit shift": 0.0, "PBE0-D3(BJ) zero-point energy": -4.0, "heating to 298 K": -5.4}, "PBE0-D3(BJ)_entropy_at_298_K_J_per_mol_K": -143, "ωB97M-V_Gibbs_energy_at_1_bar_kJ_per_mol": {"298 K": 103, "500 K": 133, "700 K": 162}, "D3(BJ)_dispersion's_part_of_PBE0's_value_kJ_per_mol": -7.0}, "saddle_in_PBE0-D3(BJ)": {"imaginary_wavenumber_cm⁻¹": 436, "breaking": [{"bond": "O–H", "length_Å": 1.171, "order": 0.43}, {"bond": "As–Br", "length_Å": 3.014, "order": 0.2}], "forming": [{"bond": "Br–H", "length_Å": 1.727, "order": 0.46}, {"bond": "As–O", "length_Å": 1.908, "order": 0.63}], "moving_hydrogen's_intrinsic_charge_e": 0.29, "centre's_intrinsic_charge_e": 0.85, "atoms_Å": "As 0.000 0.000 0.000; Br -0.901 2.460 -1.489; Br 2.169 0.187 -0.804; Br 0.025 -2.300 0.544; O -0.840 -0.341 -1.678; H -0.966 0.794 -1.936; H -0.267 -0.826 -2.288"}}, "rates": {"method": "Transition-state theory for this one path, with no tunnelling or recrossing, for a free precursor molecule in 100 Pa of the co-reactant. It's capped where the step or its reverse would outrun the collisions of hard spheres 5 Å across. Where the two bind by over about 90 kJ/mol, most of the precursor can be held as their complex, and reacts more slowly than this. It's the forward rate alone, in the high-pressure limit, so a small molecule at a reactor's pressure can be far slower, and a surface far faster. The rates aren't checked against measurements, and an error of 10 kJ/mol changes one 8-fold at 300 °C. The methods share their entropies, whose error can be tenfold too, and isn't in the spread.", "200 °C": {"log10_of_the_rate_per_s": {"ωB97M-V": -4.2, "PBE0-D3(BJ)": -3.6, "r²SCAN-D4": -2.7, "ωB97M(2)": -4.5, "CCSD(T)": -5.0}, "spread_across_methods_in_powers_of_ten": 2.2, "in_ωB97M-V": {"set_by": "the saddle", "ΔH_kJ_per_mol": 61, "log10_of_the_prefactor_of_exp(−ΔH/RT)_per_s": 2.5}}, "300 °C": {"log10_of_the_rate_per_s": {"ωB97M-V": -3.0, "PBE0-D3(BJ)": -2.5, "r²SCAN-D4": -1.8, "ωB97M(2)": -3.2, "CCSD(T)": -3.6}, "spread_across_methods_in_powers_of_ten": 1.8, "in_ωB97M-V": {"set_by": "the saddle", "ΔH_kJ_per_mol": 61, "log10_of_the_prefactor_of_exp(−ΔH/RT)_per_s": 2.6}}, "400 °C": {"log10_of_the_rate_per_s": {"ωB97M-V": -2.1, "PBE0-D3(BJ)": -1.7, "r²SCAN-D4": -1.1, "ωB97M(2)": -2.3, "CCSD(T)": -2.6}, "spread_across_methods_in_powers_of_ten": 1.6, "in_ωB97M-V": {"set_by": "the saddle", "ΔH_kJ_per_mol": 62, "log10_of_the_prefactor_of_exp(−ΔH/RT)_per_s": 2.7}}}, "species": [{"species": "AsBr3", "name": "arsenic tribromide", "formula": "AsBr3", "spin": "singlet", "starts_relaxed": {"by the learned potential": 16, "by DFT, until clearly higher": 3}, "in_PBE0-D3(BJ)": {"bonds_to_the_centre": [{"ligand": "Br", "count": 3, "distances_Å": {"As–Br": 2.331}, "bond_order": 0.95, "relaxed_force_constant_N_per_m": 186, "ligand's_intrinsic_charge_e": -0.2}], "angles_degrees": {"Br–As–Br": [100]}, "centre's_charge_e": {"intrinsic": 0.61, "Bader": 1.06}, "dipole_moment_D": 1.19, "highest_filled_level_eV": -8.14, "orbital_gap_eV": 5.68, "zero_point_energy_kJ_per_mol": 7.1, "entropy_at_298_K_J_per_mol_K": 359, "strongest_harmonic_infrared_bands_[cm⁻¹,km/mol]": [[288, 119]], "atoms_Å": "As 0.000 0.000 0.000; Br 0.024 1.565 -1.727; Br 1.492 0.997 1.488; Br 1.365 -1.654 -0.912"}}, {"species": "H2O", "name": "water", "formula": "H2O", "smiles": "O", "spin": "singlet"}, {"species": "AsBr2(OH)", "name": "dibromo(hydroxy)arsine", "formula": "HAsBr2O", "spin": "singlet", "starts_relaxed": {"by the learned potential": 24, "by DFT, until clearly higher": 3}, "in_PBE0-D3(BJ)": {"bonds_to_the_centre": [{"ligand": "Br", "count": 2, "distances_Å": {"As–Br": 2.347}, "bond_order": 0.92, "relaxed_force_constant_N_per_m": 180, "ligand's_intrinsic_charge_e": -0.25}, {"ligand": "OH", "count": 1, "distances_Å": {"As–O": 1.756}, "bond_order": 0.89, "relaxed_force_constant_N_per_m": 382, "ligand's_intrinsic_charge_e": -0.37}], "angles_degrees": {"Br–As–Br": [99], "Br–As–O": [100]}, "centre's_charge_e": {"intrinsic": 0.87, "Bader": 1.36}, "dipole_moment_D": 0.6, "highest_filled_level_eV": -8.26, "orbital_gap_eV": 6.27, "zero_point_energy_kJ_per_mol": 40.9, "entropy_at_298_K_J_per_mol_K": 355, "strongest_harmonic_infrared_bands_[cm⁻¹,km/mol]": [[149, 23], [305, 181], [701, 119], [960, 82], [3843, 81]], "atoms_Å": "As 0.000 0.000 0.000; Br 1.692 1.302 0.975; Br -1.202 1.713 -1.062; O 0.875 -0.658 -1.373; H 1.340 0.009 -1.888"}}, {"species": "HBr", "name": "hydrogen bromide", "formula": "HBr", "smiles": "Br", "spin": "singlet"}], "run_times": ["search over shapes, conformers and spins, with the learned potential OrbMol-v2, 4 runs (2 to 5 atoms): 10 to 22 s each on 4 vCPUs (AMD EPYC).", "PBE0-D3(BJ) relaxations and vibrations, in the DFT code, 4 runs (2 to 5 atoms): 6 to 413 s each on 4 vCPUs (AMD EPYC).", "single points in four functionals, with PBE0's charges and bond orders, in the DFT code, 5 runs (2 to 7 atoms): 10 to 138 s each on 4 vCPUs (AMD EPYC).", "CCSD(T) in a triple-zeta basis, and MP2 in a quadruple-zeta one, in the DFT code, 2 runs (4 to 7 atoms): 25 to 99 s each on 16 vCPUs (AMD EPYC).", "CCSD(T) in a triple-zeta basis, and MP2 in a quadruple-zeta one, in the DFT code, 2 runs (2 to 3 atoms): 3 s each on 4 vCPUs (AMD EPYC).", "CCSD(T) in a triple-zeta basis, and MP2 in a quadruple-zeta one, in the DFT code (5 atoms): 31 s on 8 vCPUs (AMD EPYC).", "search for the saddle point, with the learned potential OrbMol-v2 (7 atoms): 60 s on 4 vCPUs (AMD EPYC).", "PBE0-D3(BJ) saddle search and vibrations, in the DFT code (7 atoms): 743 s on 4 vCPUs (AMD EPYC)."]}